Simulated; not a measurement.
{"formula": "GdRh", "space_group": "Pm-3m", "property": "relaxed structure and ground state", "method": {"name": "PBEsol", "program": "dft", "in_general": "The crystal is relaxed with density functional theory in a plane-wave PAW code, using PBEsol, a GGA functional, with spin. DFT starts from a learned potential's guess (PET-MAD or PET-OMat) where that lies near the starting structure, and from the starting structure too where the guess goes far. A few collinear magnetic orders are tried wherever a moment survives, and the relaxation keeps the starting symmetry unless such an order lowers it. All this is at 0 K, for perfectly ordered crystals, without zero-point energy, spin–orbit coupling, a Hubbard U or long-range dispersion forces."}, "caution": "Some of these results are doubtful; see the notes after them.", "structure": {"cell": {"a": 3.405}, "sites": [["Gd", "1a", 0, 0, 0], ["Rh", "1b", 0.5, 0.5, 0.5]], "relaxed_in": "PBEsol", "starting_structure": "a measured one from the Crystallography Open Database", "before_relaxation": {"space_group": "Pm-3m", "cell": {"a": 3.435}, "sites": [["Gd", "1a", 0, 0, 0], ["Rh", "1b", 0.5, 0.5, 0.5]]}}, "values": {"volume_Å3_per_atom": 19.73, "density_g_per_cm3": 10.95, "formation_energy_eV_per_atom": -0.739, "band_gap_eV": 0.0, "magnetic_order": "ferromagnetic", "net_spin_moment_μB_per_formula_unit": 7.02, "largest_atomic_spin_moment_μB": 6.95}, "measured": ["Measured at an unlisted temperature: a = 3.435 Å (Zeitschrift für Metallkunde 64, 197, 1973; COD 1523669). The relaxed volume is 2.6% smaller."], "notes_on_the_results": {"notes": ["Relaxed GdRh: space group Pm-3m, 2 atoms in the primitive cell, 19.73 Å³ per atom, 10.95 g/cm³", "Neighbours: Gd has 8 Rh at 2.95 Å and 6 Gd at 3.40 Å. Rh has 8 Gd at 2.95 Å and 6 Rh at 3.40 Å.", "Formation energy: −0.739 eV per atom, from hcp Gd (space group P6_3/mmc, antiferromagnetic in PBEsol, unlike the real metal) and fcc Rh (space group Fm-3m).", "Magnetism: undecided, since the lowest states are too close to rank with confidence. One has opposed spins and no net moment, and the results here are for another, which is ferromagnetic, with a net moment of 7.02 μB per formula unit (μ₀M = 2.073 T). The moments within atomic spheres, whose radii are about 0.4 of each atom's shortest bond and so grow with it, are Gd 6.95, Rh −0.07 μB.", "No state is clearly lower than this one, of those found from four collinear starts. On the structure relaxed from parallel spins, rougher runs with fewer k-points give the states these energies in meV per Gd, by the share of Gd–Gd pairs that are opposed: 1/3 at 3.40 Å, −0.4; parallel, 0; 2/3 at 3.40 Å, +0.1; all at 3.40 Å, +7.7. With each relaxed and with the full k-points, the best other state lies 0.2 meV per Gd lower. That is within these runs' error, and here parallel spins are shown.", "Band gap (PBEsol): none, so it is a metal. The density of states at the Fermi level, averaged over about 0.1 eV, is 0.56 per eV per atom. Its spin polarisation is 3%, in favour of the majority spin."]}, "run_times": {"this_calculation": ["PBEsol single point, 7 runs (spin-polarised): from 1 s (2 atoms, 256 k-points) to 6 s (4 atoms, 686 k-points, light settings) on 4 vCPUs (AMD EPYC), summing to 23 s.", "PBEsol relaxation, 3 runs (2 atoms, spin-polarised): from 10 s (2,000 k-points, 5 steps) to 17 s (5,488 k-points, 4 steps) on 4 vCPUs (AMD EPYC), summing to 41 s.", "PBEsol relaxation (4 atoms, 2,744 k-points, spin-polarised, 6 steps): 48 s on 16 vCPUs (Intel Xeon).", "PBEsol single point with band energies (2 atoms, 5,488 k-points, bands at 190 k-points, spin-polarised): 13 s on 4 vCPUs (AMD EPYC).", "Together these used 18 vCPU-minutes."]}}